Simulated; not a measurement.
{"formula": "V2O3F3", "space_group": "P1", "property": "surface energy and band edges", "of": {"face": "(0 1 -1)", "terminations": ["F, with VOF at 0.39 Å, F at 0.79 Å and VOF at 1.08 Å beneath it as cut", "VOF, with F at 0.36 Å and O at 0.58 Å beneath it as cut"]}, "method": {"name": "r²SCAN+U (U = 1 eV on V) on a slab", "program": "dft"}, "notes": ["The cut breaks 7.1 V–F (1.91 to 2.13 Å) and 2.9 V–O (1.90 Å) bonds per nm², for the two new faces together.", "The slab's two sides differ, so its energy and stress are their means, and any pair of numbers is in the order of the terminations.", "With a U, the d or f electrons at a face may have several states, and no other was sought.", "The slab is bare and stoichiometric. A learned potential (PET-OMat) chose its cut.", "The remaining notes are on the crystal's structure and ground state.", "r²SCAN+U can choose the wrong magnetic order, or give one to a crystal that really has none.", "A U can give moments to a compound with one d electron that really has none, as it does the metal SrVO₃, and VO₂, whose ions really pair."], "caution": "Some of these results are doubtful; see the notes after them.", "structure": {"cell": {"a": 5.115, "b": 5.159, "c": 12.969, "alpha": 90.03, "beta": 90.36, "gamma": 119.58}, "sites": [["V", "1a", 0, 0, 0], ["V", "1a", 0.0187, 0.002, 0.4947], ["V", "1a", 0.3248, 0.6355, 0.8377], ["V", "1a", 0.3983, 0.6667, 0.3248], ["V", "1a", 0.7056, 0.3033, 0.655], ["V", "1a", 0.7373, 0.3437, 0.172], ["O", "1a", 0.0195, 0.4374, 0.2545], ["O", "1a", 0.0618, 0.5898, 0.7571], ["O", "1a", 0.1563, 0.3508, 0.9184], ["O", "1a", 0.3949, 0.1112, 0.5905], ["O", "1a", 0.5962, 0.5869, 0.246], ["O", "1a", 0.7295, 0.9159, 0.4186], ["O", "1a", 0.7409, 0.7885, 0.9186], ["O", "1a", 0.8172, 0.0989, 0.0829], ["O", "1a", 0.9518, 0.2473, 0.5897], ["F", "1a", 0.1527, 0.758, 0.4256], ["F", "1a", 0.3123, 0.9247, 0.9209], ["F", "1a", 0.311, 0.3419, 0.4198], ["F", "1a", 0.4012, 0.2574, 0.0816], ["F", "1a", 0.4422, 0.0114, 0.2521], ["F", "1a", 0.4932, 0.4619, 0.7548], ["F", "1a", 0.6331, 0.03, 0.7586], ["F", "1a", 0.8069, 0.6765, 0.5922], ["F", "1a", 0.985, 0.6836, 0.0815]], "relaxed_in": "r²SCAN+U (U = 1 eV on V)", "starting_structure": "a calculated one from the Materials Project", "slab": {"atoms": 144, "thickness_A": 25.5, "surface_cell": {"a": 5.11, "b": 13.93, "gamma": 100.3}}}, "values": {"mean_surface_energy_J_per_m2": null, "ionisation_energy_eV": null, "electron_affinity_eV": null}, "ground_state": {"method": "r²SCAN+U", "program": "dft", "energy_above_hull_meV_per_atom": 11, "magnetic_order": "antiferromagnetic"}, "notes_on_the_results": {"notes": ["Those differ slightly, which adds to the error of any difference between the runs, and can by itself fail a check.", "As cut, the slab has an electric field inside, from a polar cut or from charge that passes between its sides, and it wasn't relaxed. Another termination of this face needn't have one. Such a field tilts a slab's levels, and makes its energy depend on its thickness. So its figures are unreliable, and none is given as a value.", "The remaining notes are on the crystal's structure and ground state.", "Another structure of this formula, one built by analogy in space group P-1, is large and not calculated here, and lies about 6 meV per atom below the crystal by learned potentials' estimate. The estimate rests on a structure that a learned potential relaxed, and DFT didn't."], "on_the_method": {"known_error": "None applies, since it gives no value."}}, "run_times": {"this_property": ["The learned potential PET-OMat, first guess at the structure, which DFT may not use (48 atoms): 12 s on 4 vCPUs (Intel Xeon).", "The learned potential PET-OMat, screening and relaxations of candidate slabs, 8 runs: from 8 s (at most 96 atoms) to 27 min (at most 200 atoms, 13 faces) on 16 vCPUs (AMD EPYC), summing to 60 min.", "r²SCAN+U single point, 11 runs (spin-polarised): from 22 s (48 atoms, 24 k-points) to 11 min (48 atoms, 396 k-points) on 16 vCPUs, summing to 48 min.", "r²SCAN+U single point, 2 runs (spin-polarised, cell with vacuum): 18 min (96 atoms, 77 k-points) and 91 min (240 atoms, 22 k-points) on 32 vCPUs.", "r²SCAN+U single point, with its SCF unconverged, 4 runs (spin-polarised, cell with vacuum): from 70 min (240 atoms, 4 k-points) to 4.6 h (96 atoms, 77 k-points) on 32 vCPUs, summing to 10 h.", "r²SCAN+U single point, out of memory, 4 runs (spin-polarised, cell with vacuum): from 24 s (96 atoms, 77 k-points) to 50 s (240 atoms, 4 k-points) on 32 vCPUs (Intel Xeon), summing to 2.5 min.", "r²SCAN+U single point, 6 runs (spin-polarised, cell with vacuum): from 37 min (144 atoms, 8 k-points) to 3.6 h (144 atoms, 44 k-points) on 32 vCPUs, summing to 11 h.", "r²SCAN+U single point with band energies (48 atoms, 16 k-points, bands at 1 k-point, spin-polarised): 18 s on 16 vCPUs (AMD EPYC).", "HSE06 single point with band energies (48 atoms, 16 k-points, bands at 2 k-points, spin-polarised): 1.7 min on 32 vCPUs (AMD EPYC).", "Together these used 750 vCPU-hours.", "These runs were for 7 cuts of its faces together."]}}